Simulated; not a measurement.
{"formula": "BaCa2Se3", "space_group": "P-3m1", "property": "electronic permittivity and Born charges", "method": {"name": "HSE06 perturbation theory, with the ions held, on the structure from r²SCAN+rVV10", "program": "dft", "known_error": "In our tests of HSE06 on 19 crystals without moments, the electronic permittivity was typically 2% from the measured one, and at worst 35% too low."}, "notes": ["The indices and the reflectance, at normal incidence, hold well below the gap and above the vibrations, and the polarisability is by Clausius and Mossotti's relation. A single permittivity is a mean over directions, and the single index and the reflectance follow from the mean electronic permittivity. The principal indices are listed lowest first, and the birefringence is their spread.", "Tensors have x along a and y in the plane of a and b, and a Born tensor is that of the atom at its site's listed position, with a row for each direction of the field. An element's sites are numbered in the structure's order.", "The structure's stability wasn't tested in HSE06.", "The remaining notes are on the crystal's structure and ground state.", "The gap in r²SCAN+rVV10 is typically 20 to 30% too narrow, by our tests."], "caution": "Some of these results are doubtful; see the notes after them.", "values": {"electronic_permittivity": 4.97, "refractive_index": 2.23, "principal_refractive_indices": [2.223, 2.223, 2.242], "birefringence": 0.019, "reflectance_below_the_gap": 0.145, "electronic_polarisability_Å3_per_formula_unit": 23.6, "electronic_permittivity_tensor": [[4.94, 0, 0], [0, 4.94, 0], [0, 0, 5.03]], "born_charges_e": [{"site": "Ba", "mean": 2.57, "tensor": [[2.46, 0, 0], [0, 2.46, 0], [0, 0, 2.78]]}, {"site": "Ca", "mean": 2.34, "tensor": [[2.37, 0, 0], [0, 2.37, 0], [0, 0, 2.26]]}, {"site": "Se1", "mean": -2.36, "tensor": [[-2.4, 0, 0], [0, -2.4, 0], [0, 0, -2.29]]}, {"site": "Se2", "mean": -2.44, "tensor": [[-2.41, 0, 0], [0, -2.41, 0], [0, 0, -2.51]]}]}, "structure": {"cell": {"a": 4.334, "c": 10.692}, "sites": [["Ba", "1a", 0, 0, 0], ["Ca", "2d", "1/3", "2/3", 0.3449], ["Se", "1b", 0, 0, 0.5], ["Se", "2d", "1/3", "2/3", 0.8091]], "relaxed_in": "r²SCAN+rVV10", "starting_structure": "a calculated one from the Open Quantum Materials Database"}, "ground_state": {"method": "r²SCAN+rVV10", "program": "dft", "energy_above_hull_meV_per_atom": 37, "magnetic_order": "none"}, "notes_on_the_results": {"notes": ["Those differ slightly, which adds to the error of any difference between the runs, and can by itself fail a check.", "The field's k-mesh was a little too coarse. So HSE06's response is corrected by two thirds of the change that r²SCAN shows from that mesh to a converged one, since HSE06's electronic permittivity changed by about that share in our tests. Uncorrected, the mean electronic permittivity is 4.91."]}, "run_times": {"this_property": ["HSE06 single point (6 atoms, 36 k-points): 13 s on 16 vCPUs (Intel Xeon).", "HSE06 DFPT permittivity and Born charges with their ground state (6 atoms, 36 k-points): 5.8 min on 16 vCPUs (Intel Xeon).", "r²SCAN DFPT permittivity and Born charges with their ground state (6 atoms, 36 k-points): 20 s on 4 vCPUs (AMD EPYC).", "r²SCAN DFPT permittivity and Born charges with their ground state (6 atoms, 72 k-points, further k-points of its own for the field's response): 44 s on 4 vCPUs (AMD EPYC).", "Together these used 1.7 vCPU-hours."]}}